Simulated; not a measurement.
{"formula": "ZrIr2", "space_group": "Fd-3m", "property": "surface energy and work function", "of": {"face": "(1 1 0)", "terminations": ["half a plane of Ir, with ZrIr at 1.31 Å beneath it as cut", "half a plane of Ir, with ZrIr at 1.30 Å beneath it as cut"]}, "method": {"name": "r²SCAN on a slab", "program": "dft", "known_error": "In our r²SCAN tests, work functions were 0.2 eV too low on average and up to 0.7 (37 faces of 16 crystals), and five elements' mean surface energies within 21% of measurement; compounds' are untested."}, "notes": ["The surface stress is rough: in our test on one face of a metal, it went from 0.8 to 1.9 N/m with the mesh and the thickness.", "The cut leaves half of one plane on each side, and a face that ends in a whole plane can have very different values.", "The cut breaks 36.3 Zr–Ir (3.06 Å), 15.6 Ir–Ir (2.61 Å) and 5.2 Zr–Zr (3.20 Å) bonds per nm², for the two new faces together.", "The slab's two sides differ, so its energy and stress are their means, and any pair of numbers is in the order of the terminations.", "The slab is bare and stoichiometric. A learned potential (PET-OMat) chose its cut and starting positions, from which r²SCAN relaxed it, with its middle held. A reconstruction may have been missed, and no other thickness was tried.", "The values leave out spin–orbit coupling.", "The remaining notes are on the crystal's structure and ground state.", "A real form can lie above another if it is made at high pressure or temperature. DFT can also misrank two forms, as r²SCAN puts rutile above anatase, and hcp Co above bcc."], "caution": "Some of these results are doubtful; see the notes after them.", "structure": {"origin_choice": 2, "cell": {"a": 7.385}, "sites": [["Zr", "8a", 0.125, 0.125, 0.125], ["Ir", "16d", 0.5, 0.5, 0.5]], "relaxed_in": "r²SCAN", "starting_structure": "a measured one from the Crystallography Open Database", "slab": {"atoms": 60, "thickness_A": 13.1, "surface_cell": {"a": 5.22, "b": 14.77, "gamma": 90.0}}}, "values": {"mean_surface_energy_J_per_m2": null, "work_function_eV": [4.45, 4.55], "mean_tensile_surface_stress_averaged_over_directions_N_per_m": 1.7, "outer_atoms_move_out_from_slab_middle_A": [{"Ir": -0.23}, {"Ir": -0.21}]}, "ground_state": {"method": "r²SCAN", "program": "dft", "energy_above_hull_meV_per_atom": 117, "magnetic_order": "none"}, "notes_on_the_results": {"notes": ["Relaxed in a learned potential, the crystal would itself distort in this face's cell. That may have lowered the surface energy by up to 0.25 J/m², so it isn't given as a value. The slab's free planes may have distorted too, so its other values are less sure.", "Another cut of this face gives 2.16 J/m², as the mean of its two sides.", "Another cut of this face, which the learned potential puts about as low or lower, wasn't calculated to the end or failed a check.", "The remaining notes are on the crystal's structure and ground state.", "The crystal lies 117 meV per atom above another structure of this formula, one from Alexandria in space group I4_1/amd."]}, "run_times": {"this_property": ["The learned potential PET-OMat, first guess at the structure, which DFT may not use (6 atoms): 13 s on 4 vCPUs (AMD EPYC).", "The learned potential PET-OMat, screening and relaxations of candidate slabs, 3 runs (at most 112 atoms): from 77 s (1 face) to 2.7 min (7 faces) on 16 vCPUs, summing to 6.5 min.", "r²SCAN relaxation in a fixed cell, 6 runs (cell with vacuum): from 55 s (30 atoms, 35 k-points, 6 steps) to 4.5 min (84 atoms, 16 k-points, 7 steps) on 16 vCPUs (AMD EPYC), summing to 14 min.", "r²SCAN single point, 7 runs: from 37 s (6 atoms, 2,145 k-points) to 3.2 min (84 atoms, 30 k-points, cell with vacuum) on 16 vCPUs (AMD EPYC), summing to 11 min.", "r²SCAN single point (6 atoms, 1,980 k-points): 65 s on 4 vCPUs (AMD EPYC).", "r²SCAN single point, 3 runs: from 88 s (6 atoms, 2,200 k-points) to 5.5 min (12 atoms, 1,100 k-points) on 4 vCPUs (Intel Xeon 6975P-C), summing to 9.3 min.", "r²SCAN single point (60 atoms, 44 k-points, cell with vacuum): 6 s on one H100 GPU.", "r²SCAN single point (12 atoms, 1,170 k-points): 2.0 min on 16 vCPUs (Intel Xeon).", "r²SCAN relaxation in a fixed cell (60 atoms, 21 k-points, cell with vacuum, 7 steps): 7 s on one H100 GPU.", "Together these used 9.7 vCPU-hours and 12 s of an H100.", "These runs were for 7 cuts of its faces together."]}}